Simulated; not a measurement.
{"material": "Pt(001) on ZnO(10−10) (wurtzite structure)", "family": "metal films on oxides and halides", "design": {"metal": "Pt(001)", "substrate": "ZnO(10-10)"}, "interface": "Pt(001) on ZnO(10−10) (wurtzite structure)", "metal_structure": "fcc", "model": "A clean film on a clean face, at 0 K. It is strained to a common cell with at least six of its atoms to a layer, and never to a smaller one or a multiple of that, even where the two lattices match, so it usually meets the face at many different sites. The work of adhesion is the work to part them, or twice the metal's surface energy if that is less. The contact angle follows from it by the Young–Dupré equation.", "method": "r²SCAN+rVV10 with PAW at 450 eV, in the DFT code. The learned potential PET-MAD searched for the face's reconstruction and the film's placing, and DFT relaxed the lowest that it found, with the ceramic's lower half held and the film's outer layers rigid. There is no dipole correction. Each material's crystal and surface energy, and an insulator's band edges, were calculated once beforehand, and aren't among this design's timed runs.", "check_against_measurements": {"summary": "The work of adhesion was compared with published wetting, mostly read at second hand (Harding 1970, Ogino 1973, Li 1992, Gladkikh 2015, and others). Nearly all is of liquid drops, whose works were divided by 0.78, the median ratio of the liquids' measured tensions to the calculated surface energies. On 46 pairs, changes were 0.73 J/m² off, against 0.84 for predicting none, but changes of substrate alone were no better than predicting none, and Fe, Co and Ni on silica came out about 1 J/m² too low. So the least change is supported only for a change of metal. A single contact angle, fitted to all pairs, does better, at 0.60. Pairs that reacted in the laboratory were left out, though some are allowed here, such as Ti on MgO. The angle was not scored, and the height and the barrier are unchecked. Three pairs that were found later, on Y₂O₃ and BaTiO₃, were missed by 0.4 to 0.6 J/m², and leave those figures nearly as they are. Only 16 of the listed crystals were compared, so the rest are unchecked, as are films of Sb, Bi and compounds.", "properties": {"work of adhesion": {"bar": "missed, with an error in a change of 0.73 J/m² where at most 0.45 was allowed, and 73% of signs right where 80% were needed", "least_change_taken_as_resolved": "0.8 J/m²"}}, "failed": {"a work of adhesion's change between two substrates": "an error in a change of 0.68 J/m², against a bar of 0.45 and 0.60 for predicting no change"}}, "warnings": ["A barrier below about 1 eV may be no barrier at all, since r²SCAN's Fermi level stops near its own conduction edge, which lies up to 0.8 eV below HSE06's."], "work_of_adhesion_J_per_m2": 2.04, "work_to_part_J_per_m2": 2.04, "work_to_part_before_sides_relax_J_per_m2": 2.77, "work_to_part_by_PET_MAD_J_per_m2": 1.45, "given_back_as_sides_relax_J_per_m2": {"film": 0.14, "ceramic": 0.59}, "contact_angle_degrees": 101, "metal_surface_energy_J_per_m2": 2.5, "ceramic_surface_energy_mean_of_both_faces_J_per_m2": 1.3, "first_layer_above_highest_ceramic_atom_angstrom": 1.96, "first_layer_to_nearest_ceramic_atom": {"Pt–Zn": {"least_angstrom": 2.57, "mean_angstrom": 2.67, "film_atoms": 11, "film_atoms_near_the_least": 10, "near_means_within_angstrom": 0.35}, "Pt–O": {"least_angstrom": 2.08, "mean_angstrom": 2.66, "film_atoms": 11, "film_atoms_near_the_least": 5, "near_means_within_angstrom": 0.35}}, "in_the_top_angstrom_of_a_cell_of_the_bare_face": "2 O and 2 Zn", "area_angstrom2": 83.8, "film_principal_strains": [0.0035, -0.015], "angle_as_laid_between_film_shortest_in_plane_bond_and_face_shortest_repeat_degrees": 31.1, "k_mesh": [4, 2, 1], "electron_barrier_with_HSE06_edges_eV": 0.7, "ceramic_HSE06_gap_on_its_mesh_eV": 2.56, "barrier_range_over_the_middle_atoms_eV": 0.46, "barrier_definition": "The bulk's HSE06 conduction edge, lined up on the electrostatic potential at the slab's middle atoms, less the slab's r²SCAN+rVV10 Fermi level. The range is the span of those atoms' line-ups. That span is between single sites of a thin, relaxed slab, and isn't the mean's error. In 173 test designs the innermost atoms alone moved the mean by at most about 0.25 eV.", "bulk_HSE06_and_r2SCAN_edges_seconds_on_16_CPUs": 14, "structure_relaxed_by_PET_MAD": {"cell_angstrom": [[3.225, 5.195, 0.0], [-12.901, 5.195, 0.0], [0.0, 0.0, 25.581]], "elements": ["Zn", "Zn", "Zn", "Zn", "Zn", "O", "O", "O", "O", "O", "Zn", "Zn", "Zn", "Zn", "Zn", "O", "O", "O", "O", "O", "Zn", "Zn", "Zn", "Zn", "Zn", "O", "O", "O", "O", "O", "Zn", "Zn", "Zn", "Zn", "Zn", "O", "O", "O", "O", "O", "Zn", "Zn", "Zn", "Zn", "Zn", "O", "O", "O", "O", "O", "Zn", "Zn", "Zn", "Zn", "Zn", "O", "O", "O", "O", "O", "Pt", "Pt", "Pt", "Pt", "Pt", "Pt", "Pt", "Pt", "Pt", "Pt", "Pt", "Pt", "Pt", "Pt", "Pt", "Pt", "Pt", "Pt", "Pt", "Pt", "Pt", "Pt", "Pt", "Pt", "Pt", "Pt", "Pt", "Pt", "Pt", "Pt", "Pt", "Pt", "Pt", "Pt", "Pt", "Pt", "Pt", "Pt", "Pt", "Pt", "Pt", "Pt", "Pt", "Pt"], "positions_angstrom": [[-6.453, 5.362, 5.77], [-3.228, 5.362, 5.77], [-0.003, 5.362, 5.77], [-9.678, 5.362, 5.77], [-0.003, 0.166, 5.77], [-6.45, 7.181, 5.5], [-3.225, 7.181, 5.5], [-3.225, 1.986, 5.5], [-9.675, 7.181, 5.5], [0.0, 1.986, 5.5], [-8.062, 7.779, 6.318], [-4.837, 7.779, 6.318], [-4.837, 2.583, 6.318], [-11.287, 7.779, 6.318], [-1.612, 2.583, 6.318], [-11.291, 4.55, 6.381], [-8.066, 4.55, 6.381], [-4.84, 4.55, 6.381], [1.61, 4.55, 6.381], [-1.615, 4.55, 6.381], [-8.063, 5.197, 8.28], [-4.838, 5.197, 8.28], [-1.613, 5.197, 8.28], [-11.288, 5.197, 8.28], [1.612, 5.197, 8.28], [-8.063, 7.169, 8.28], [-4.838, 7.169, 8.28], [-4.838, 1.973, 8.28], [-11.288, 7.169, 8.28], [-1.613, 1.973, 8.28], [-6.45, 7.795, 9.178], [-6.454, 2.59, 9.177], [-3.223, 2.579, 9.198], [-9.678, 7.767, 9.18], [-0.002, 2.606, 9.192], [-9.671, 4.577, 9.211], [-6.45, 4.57, 9.185], [-3.225, 4.568, 9.219], [-9.675, 9.743, 9.173], [0.007, 4.589, 9.246], [-6.483, 5.218, 11.04], [-3.215, 5.216, 11.093], [0.051, 5.172, 11.167], [-9.634, 5.159, 11.107], [-9.736, 10.342, 11.041], [-6.487, 7.183, 11.05], [-3.226, 7.18, 11.047], [-3.254, 1.958, 11.081], [-9.681, 7.124, 11.044], [-0.064, 1.91, 11.039], [-8.105, 7.777, 12.021], [-4.865, 7.637, 12.108], [-4.866, 2.617, 12.014], [1.568, 2.343, 12.045], [-1.653, 2.505, 12.103], [-11.306, 4.59, 11.955], [-8.024, 4.437, 11.951], [-4.871, 4.675, 12.011], [1.664, 4.363, 11.997], [-1.61, 4.499, 11.969], [-15.875, 12.392, 14.151], [-17.305, 14.838, 14.023], [-12.042, 11.438, 14.18], [-13.473, 13.716, 14.269], [-18.102, 10.912, 13.921], [-6.744, 8.08, 14.209], [-8.191, 10.554, 13.927], [-9.722, 12.852, 14.182], [-14.406, 10.106, 14.02], [-5.891, 11.912, 14.152], [-10.555, 9.127, 14.038], [-16.345, 10.412, 16.144], [-17.812, 12.71, 16.073], [-12.504, 9.476, 16.13], [-14.015, 11.787, 16.125], [-15.509, 14.226, 16.101], [-7.258, 6.157, 16.113], [-8.766, 8.569, 16.073], [-10.162, 10.888, 16.126], [-11.628, 13.263, 16.158], [-6.364, 9.933, 16.132], [-7.84, 12.258, 16.063], [-15.921, 12.279, 18.118], [-17.387, 14.64, 18.118], [-12.11, 11.334, 18.118], [-13.576, 13.696, 18.118], [-18.267, 10.862, 18.118], [-6.832, 8.028, 18.118], [-8.298, 10.389, 18.118], [-9.764, 12.751, 18.118], [-14.455, 9.917, 18.118], [-5.952, 11.806, 18.118], [-10.644, 8.972, 18.118], [-16.361, 10.389, 20.081], [-17.827, 12.751, 20.081], [-12.549, 9.445, 20.081], [-14.015, 11.806, 20.081], [-15.481, 14.168, 20.081], [-7.272, 6.138, 20.081], [-8.738, 8.5, 20.081], [-10.204, 10.862, 20.081], [-11.67, 13.223, 20.081], [-6.392, 9.917, 20.081], [-7.858, 12.278, 20.081]]}, "structure_relaxed_by_DFT": {"cell_angstrom": [[3.225, 5.195, 0.0], [-12.901, 5.195, 0.0], [0.0, 0.0, 25.581]], "elements": ["Zn", "Zn", "Zn", "Zn", "Zn", "O", "O", "O", "O", "O", "Zn", "Zn", "Zn", "Zn", "Zn", "O", "O", "O", "O", "O", "Zn", "Zn", "Zn", "Zn", "Zn", "O", "O", "O", "O", "O", "Zn", "Zn", "Zn", "Zn", "Zn", "O", "O", "O", "O", "O", "Zn", "Zn", "Zn", "Zn", "Zn", "O", "O", "O", "O", "O", "Zn", "Zn", "Zn", "Zn", "Zn", "O", "O", "O", "O", "O", "Pt", "Pt", "Pt", "Pt", "Pt", "Pt", "Pt", "Pt", "Pt", "Pt", "Pt", "Pt", "Pt", "Pt", "Pt", "Pt", "Pt", "Pt", "Pt", "Pt", "Pt", "Pt", "Pt", "Pt", "Pt", "Pt", "Pt", "Pt", "Pt", "Pt", "Pt", "Pt", "Pt", "Pt", "Pt", "Pt", "Pt", "Pt", "Pt", "Pt", "Pt", "Pt", "Pt", "Pt"], "positions_angstrom": [[-6.453, 5.362, 5.77], [-3.228, 5.362, 5.77], [-0.003, 5.362, 5.77], [-9.678, 5.362, 5.77], [-0.003, 0.166, 5.77], [-6.45, 7.181, 5.5], [-3.225, 7.181, 5.5], [-3.225, 1.986, 5.5], [-9.675, 7.181, 5.5], [0.0, 1.986, 5.5], [-8.062, 7.779, 6.318], [-4.837, 7.779, 6.318], [-4.837, 2.583, 6.318], [-11.287, 7.779, 6.318], [-1.612, 2.583, 6.318], [-11.291, 4.55, 6.381], [-8.066, 4.55, 6.381], [-4.84, 4.55, 6.381], [1.61, 4.55, 6.381], [-1.615, 4.55, 6.381], [-8.063, 5.197, 8.28], [-4.838, 5.197, 8.28], [-1.613, 5.197, 8.28], [-11.288, 5.197, 8.28], [1.612, 5.197, 8.28], [-8.063, 7.169, 8.28], [-4.838, 7.169, 8.28], [-4.838, 1.973, 8.28], [-11.288, 7.169, 8.28], [-1.613, 1.973, 8.28], [-6.45, 7.791, 9.173], [-6.453, 2.589, 9.171], [-3.222, 2.57, 9.2], [-9.678, 7.758, 9.181], [-0.002, 2.61, 9.188], [-9.673, 4.568, 9.186], [-6.45, 4.564, 9.165], [-3.228, 4.558, 9.2], [-9.674, 9.73, 9.146], [0.007, 4.588, 9.234], [-6.494, 5.215, 11.018], [-3.226, 5.21, 11.071], [0.056, 5.161, 11.167], [-9.641, 5.136, 11.084], [-9.746, 10.33, 11.009], [-6.505, 7.171, 11.03], [-3.241, 7.168, 11.025], [-3.279, 1.946, 11.069], [-9.692, 7.094, 11.026], [-0.087, 1.89, 11.012], [-8.126, 7.747, 12.023], [-4.877, 7.602, 12.1], [-4.894, 2.609, 12.013], [1.55, 2.28, 12.044], [-1.669, 2.48, 12.094], [-11.32, 4.563, 11.905], [-8.03, 4.402, 11.886], [-4.882, 4.673, 11.981], [1.668, 4.306, 11.926], [-1.622, 4.478, 11.908], [-15.874, 12.326, 14.147], [-17.351, 14.762, 13.956], [-12.07, 11.412, 14.15], [-13.483, 13.694, 14.231], [-18.158, 10.897, 13.881], [-6.768, 8.061, 14.196], [-8.208, 10.528, 13.863], [-9.739, 12.818, 14.167], [-14.406, 10.026, 13.959], [-5.899, 11.874, 14.149], [-10.589, 9.108, 13.961], [-16.345, 10.418, 16.074], [-17.785, 12.758, 16.03], [-12.506, 9.489, 16.061], [-14.004, 11.791, 16.082], [-15.488, 14.229, 16.033], [-7.222, 6.137, 16.048], [-8.749, 8.576, 16.025], [-10.144, 10.875, 16.054], [-11.612, 13.273, 16.104], [-6.373, 9.954, 16.073], [-7.825, 12.292, 16.012], [-15.9, 12.303, 18.021], [-17.366, 14.665, 18.021], [-12.088, 11.359, 18.021], [-13.554, 13.72, 18.021], [-18.246, 10.886, 18.021], [-6.811, 8.052, 18.021], [-8.277, 10.414, 18.021], [-9.743, 12.776, 18.021], [-14.434, 9.942, 18.021], [-5.931, 11.831, 18.021], [-10.622, 8.997, 18.021], [-16.34, 10.414, 19.984], [-17.806, 12.776, 19.984], [-12.528, 9.469, 19.984], [-13.994, 11.831, 19.984], [-15.46, 14.192, 19.984], [-7.251, 6.163, 19.984], [-8.717, 8.525, 19.984], [-10.182, 10.886, 19.984], [-11.648, 13.248, 19.984], [-6.371, 9.942, 19.984], [-7.837, 12.303, 19.984]]}, "run_times": ["search of a film's placings with PET-MAD (104 atoms): 61 s on 16 vCPUs (Intel Xeon).", "r²SCAN+rVV10 relaxation of a slab, 5 runs (44 to 104 atoms): 36 to 315 s each on 16 vCPUs (AMD EPYC, Intel Xeon).", "r²SCAN+rVV10 levels of a slab (104 atoms): 55 s on 16 vCPUs (AMD EPYC)."]}